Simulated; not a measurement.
{"formula": "Y2NiRh4B4", "space_group": "Fmmm", "property": "Bader charges", "method": {"name": "r²SCAN, with Bader's analysis of the density", "program": "our DFT code", "known_error": "In our tests on over 100 crystals, our DFT code's and VASP's mean charges of an element differed by 0.01 e in the median, and by about 0.3 e at most, in perchlorates, where our DFT code's match a calculation with all the electrons."}, "notes": ["Sites are numbered by element in the order of the structure's list, and are given only where an element's atoms differ by 0.05 e or more.", "A Bader charge is not an oxidation state: in a salt it's usually smaller, and in an alloy it also counts how the atoms share the space.", "Our own script averages the atoms' charges, and gives any maximum of the density on a bond between two like atoms of a non-metal or metalloid to those atoms.", "Electrons between the atoms, as in an electride, count as an atom's unless the density has a maximum there."], "values": {"mean_charges_e": {"Y": 1.76, "Ni": -0.26, "Rh": -0.59, "B": -0.23}, "charges_of_unlike_sites_e": {"Rh1": -0.48, "Rh2": -0.7}, "mean_basin_volumes_Å3": {"Y": 14.2, "Ni": 12.4, "Rh": 16.4, "B": 9.0}}, "structure": {"cell": {"a": 5.415, "b": 9.361, "c": 11.251}, "sites": [["Y", "8i", 0, 0, 0.3585], ["Ni", "4a", 0, 0, 0], ["Rh", "8e", 0.25, 0.25, 0], ["Rh", "8f", 0.25, 0.25, 0.25], ["B", "16m", 0, 0.1479, 0.132]], "relaxed_in": "r²SCAN", "starting_structure": "a calculated one, made by putting other elements into a structure from the Materials Project or the Crystallography Open Database and relaxing it with the learned potential PET-OMat"}, "ground_state": {"method": "r²SCAN", "program": "our DFT code", "energy_above_hull_meV_per_atom": 25, "magnetic_order": "none"}, "run_times": {"this_property": ["Our DFT code, r²SCAN single point with Bader charges (11 atoms, 9×9×9 k-mesh): 16 s on 16 vCPUs (AMD EPYC)."]}}